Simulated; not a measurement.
{"formula": "TlMnUS3", "space_group": "Cmcm", "property": "magnetic ground state among collinear orders", "method": {"name": "r²SCAN", "program": "dft", "known_error": "On compounds of Ce, Yb and the actinides in our tests, it told rightly whether a magnet has a net moment or is an antiferromagnet in 29 of 41, and gave moments to 30 of 43 that have no magnetic order. Its competing phases and elements may have used any of our builds. Put on one zero, their energies agreed within 0.13 meV per atom in nine of ten, but about one magnetic run in fifty ended in another state."}, "notes": ["The moments are spins alone, and a site's is that within a sphere whose radius is about 0.4 of its atom's shortest bond.", "A label such as S1 counts that element's sites, in the structure's order.", "The values with spin–orbit coupling rest on a further run, with no atom moved and the spins started along c. All the others leave it out. A small change in an actinide's spin doesn't show that the coupling matters little.", "A partly filled 5f shell has several states in r²SCAN, and a calculation can end in one that is up to 0.1 eV per atom above the lowest, with another gap and another ranking of the magnetic orders.", "The moments on uranium are the spins alone, without the orbital moment, which opposes the spin and is usually as large or larger. The real moments on uranium, and their order, may be quite different, or they may vanish.", "The fillings of the 5f orbitals in these states weren't compared, so some of the difference between them may not be a coupling of the spins.", "Plain r²SCAN's moments in the antiferromagnetic metals that we tested were about right where the measured ones are large, but 1 to 2 μB too high where those are about 2 μB or less. Plain r²SCAN also gives moments, small or large, to many metals that have no magnetic order.", "r²SCAN puts the filled 5f levels of uranium too high and the empty ones too low, which can close a gap.", "Without a U, r²SCAN can turn an insulating sulfide or selenide with moments into a metal, as r²SCAN did GaV₄S₈ in our tests, though most such metals had no gap in HSE06 either."], "caution": "Some of these results are doubtful; see the notes after them.", "structure": {"cell": {"a": 4.061, "b": 14.008, "c": 10.784}, "sites": [["Tl", "4c", 0, 0.2566, 0.25], ["Mn", "4c", 0, 0.5414, 0.25], ["U", "4a", 0, 0, 0], ["S", "4c", 0, 0.9443, 0.25], ["S", "8f", 0, 0.3729, 0.5621]], "relaxed_in": "r²SCAN", "starting_structure": "a calculated one from the Alexandria database"}, "values": {"magnetic_order": "antiferromagnetic", "kind_of_order_is_decided_in_this_method": false, "net_moment_μB_per_formula_unit": 0.0, "site_moments_μB": {"Mn": [3.88, -3.88], "U": [2.29, -2.29], "S1": [0.07, -0.07], "S2": [0.06, -0.06]}, "with_spin_orbit": {"sizes_of_spin_moments_μB": {"Mn": 3.86, "U": 2.12}}, "without_it_on_the_same_k_points": {"sizes_of_spin_moments_μB": {"Mn": 3.88, "U": 2.29}}, "list_of_orders": [{"order": "the ground state's order (spins opposed in all of the Mn–U pairs at 3.48 Å, none of the Mn–Mn pairs at 4.09 Å, none of the U–U pairs at 5.50 Å and none of the Mn–U pairs at 6.97 Å)", "energy_meV_per_magnetic_atom": -136}, {"order": "Mn opposed to U (spins opposed in all of the Mn–U pairs at 3.48 Å, none of the Mn–Mn pairs at 4.09 Å, none of the U–U pairs at 5.50 Å and all of the Mn–U pairs at 6.97 Å)", "energy_meV_per_magnetic_atom": -134}, {"order": "spins opposed in half of the Mn–U pairs at 3.48 Å, all of the Mn–Mn pairs at 4.09 Å, all of the U–U pairs at 5.50 Å and half of the Mn–U pairs at 6.97 Å", "energy_meV_per_magnetic_atom": -91}, {"order": "parallel spins", "energy_meV_per_magnetic_atom": 0}]}, "ground_state": {"method": "r²SCAN", "program": "dft", "energy_above_hull_meV_per_atom": 47}, "notes_on_the_results": {"notes": ["By their coarse meshes of k-points, the list's energies can be several meV off.", "The magnetic order is undecided, since the lowest states are too close to rank with confidence. One of them has a net moment of 2.0 μB per formula unit, and the values are for another. Spins are opposed in all of the Mn–U pairs at 3.42 Å and in none of the Mn–Mn pairs at 4.06 Å. The spins form alternating (012) layers, 2.5 Å apart. The pairs that S bridges at over 140° are U–S–U at 5.39 Å (148°), all parallel.", "This is the lowest state found from 11 collinear starts. The list's distances and energies, per Mn or U atom, are from rougher runs with fewer k-points, on the structure relaxed from parallel spins. With the two compared states relaxed and with the full k-points, this state lies 141 meV per Mn or U atom below parallel spins. The list leaves out further states, from −84 up."]}}